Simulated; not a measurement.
{"formula": "Hf2CuAs", "space_group": "P2_1/m", "property": "plasma frequency and Fermi velocity", "method": {"name": "r²SCAN", "program": "The DFT code and BoltzTraP2 26.3.1", "known_error": "In our tests on 28 metals, its plasma frequencies missed the measured ones by 13% in the median and were mostly too high, most of all in the magnets Fe and FeSn, at 1.7 and 2.6 times the measured."}, "notes": ["BoltzTraP2 interpolated the bands from 1100 irreducible k-points. The sums over the Fermi surface are at 300 K, without spin–orbit coupling. The plasma frequency is Drude's, unscreened. All electrons are taken to have one mean free path λ, which isn't calculated. Correlations that make electrons heavier are left out."], "values": {"plasma_frequency_eV": 3.98, "rms_fermi_velocity_1e5_m_per_s": 4.54, "resistivity_times_mean_free_path_1e-16_ohm_m2": 14.5, "lowest_plasma_frequency_eV": 2.61, "highest_plasma_frequency_eV": 5.51, "resistivity_times_mean_free_path_along_best_axis_1e-16_ohm_m2": 7.44, "resistivity_times_mean_free_path_along_worst_axis_1e-16_ohm_m2": 34.7}, "structure": {"cell": {"a": 5.305, "b": 3.677, "c": 7.597, "beta": 110.33}, "sites": [["Hf", "2e", 0.2155, 0.25, 0.4239], ["Hf", "2e", 0.7282, 0.25, 0.9291], ["Cu", "2e", 0.1329, 0.25, 0.7898], ["As", "2e", 0.6331, 0.25, 0.2904]], "relaxed_in": "r²SCAN", "starting_structure": "a calculated one from the Alexandria database"}, "ground_state": {"method": "r²SCAN", "program": "dft", "energy_above_hull_meV_per_atom": 9, "magnetic_order": "none"}, "notes_on_the_results": {"notes": ["The plasma frequency is 5.51 eV along b, 3.22 at 8° from a and 2.61 at 8° from the normal to the ab plane, with a root mean square of 3.98. On their own k-mesh, these sums have 0.51 states per eV and atom at the Fermi level.", "The resistivity times λ is 7.44 × 10⁻¹⁶ Ω m² along b, 23.1 at 11° from a and 34.7 at 11° from the normal to the ab plane, with a harmonic mean of 14.5."]}, "run_times": {"this_property": ["r²SCAN single point with band energies, 5 runs (8 atoms, 320 k-points): from 12 s (bands at 162 k-points) to 28 s (bands at 1,100 k-points) on 16 vCPUs (AMD EPYC), summing to 96 s.", "BoltzTraP2, band interpolation and Boltzmann transport, 3 runs (8 atoms, 5 bands): from 3 s (162 irreducible k-points) to 8 s (1,100 irreducible k-points) on 4 vCPUs (AMD EPYC), summing to 15 s.", "Together these used 27 vCPU-minutes."]}}